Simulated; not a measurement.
{"formula": "C5H4ClNO", "space_group": "Fdd2", "property": "relaxed structure and formation energy", "method": {"name": "r²SCAN+rVV10", "program": "dft", "known_error": "On molecular and organic crystals with hydrogen in our tests, none with a Hubbard U, it put 14 formation energies 0.1 eV per atom below their measured enthalpies, and made volumes 5% too small, on average. Its competing phases and elements may have used any of our builds. Put on one zero, their energies agreed within 0.13 meV per atom in nine of ten, but about one magnetic run in fifty ended in another state."}, "notes": ["The hull is built from a list of measured and predicted phases of these elements, in the same method. Most of those were relaxed by a learned potential and then loosely by DFT, which in a few left the potential's cell as it was.", "The formation energy leaves out zero-point energy, which matters with so much hydrogen.", "The cohesive energy is relative to free atoms, and not to free molecules.", "An organic compound can lie far above the hull and still keep, since its bonds change only over high barriers.", "The groups are judged by their atoms' distances, and leave out bonds to metals.", "A label such as C1 counts that element's sites, in the structure's order.", "The formation energy is relative to graphite, H₂ molecules, O₂ molecules, N₂ molecules and Cl₂ molecules.", "Our list of phases has no other structure of this formula, so none was compared.", "In a crystal of molecules, the gap in r²SCAN+rVV10 was typically 35 to 45% narrower than by G₀W₀ in our tests."], "values": {"formation_energy_eV_per_atom": -0.21, "energy_above_hull_meV_per_atom": 316, "cohesive_energy_eV_per_atom": 4.95, "band_gap_eV": 3.39, "gap_is_direct": false, "least_direct_gap_eV": 3.45, "density_g_per_cm3": 1.65, "volume_Å3_per_atom": 10.89, "magnetic_order": "none", "covalent_groups_of_non_metals_per_formula_unit": {"C5H4ClNO": 1}, "dimensions_of_bonding": 0, "is_polar": true, "nearest_neighbours_Å": {"H–O": 1.01, "C–H": 1.08, "C–N": 1.32, "C–O": 1.33, "C–Cl": 1.73}, "neighbours": {"C1": "1 H at 1.08 Å, 1 N at 1.34 Å and 1 C at 1.38 Å (N–C–C 122°)", "C2": "1 N at 1.32 Å, 1 C at 1.41 Å (N–C–C 124°) and 1 Cl at 1.73 Å", "C3 and C4": "1 H at 1.08 Å and 2 C at 1.38 to 1.40 Å (C–C–C 119 to 120°)", "C5": "1 O at 1.33 Å and 2 C at 1.40 and 1.41 Å", "H1, H3 and H4": "1 C at 1.08 Å", "H2": "1 O at 1.01 Å, facing 1 N at 1.65 Å (O–H···N 162°)", "O": "1 H at 1.01 Å and 1 C at 1.33 Å", "N": "2 C at 1.32 and 1.34 Å (119° apart)", "Cl": "1 C at 1.73 Å"}, "lowest_mixture_of_other_formulas": [{"formula": "NH4Cl", "space_group": "P-43m", "share_of_atoms": 0.5, "formation_energy_eV_per_atom": -0.706, "structure_is_from": "the Materials Project"}, {"formula": "C", "share_of_atoms": 0.375}, {"formula": "CO2", "space_group": "Pa-3", "share_of_atoms": 0.125, "formation_energy_eV_per_atom": -1.384, "structure_is_from": "the Materials Project"}], "energy_above_that_mixture_meV_per_atom": 316}, "measured": ["Measured at 298 K: a = 23.069 Å, b = 25.231 Å and c = 3.843 Å (Saha et al., Crystal Growth & Design, 2006; COD 4508711). The relaxed volume is 6.5% smaller. In the measured cell, the relaxed fractional coordinates put every atom but H within 0.09 Å of its measured place, and every H within 0.27 Å. A measured place of H is often rough, above all where it was found with X-rays, which hardly see H and put it too near the atom that it is bonded to.", "Measured: volume 11.65 Å³/atom (298 K, diffraction).", "Measured: volume 11.32 Å³/atom (100 K, diffraction)."], "structure": {"cell": {"a": 22.896, "b": 25.081, "c": 3.642}, "sites": [["C", "16b", 0.0417, 0.1976, -0.0094], ["C", "16b", 0.0643, 0.1157, 0.2278], ["C", "16b", 0.0995, 0.2135, 0.0019], ["C", "16b", 0.1089, 0.4281, 0.3825], ["C", "16b", 0.1243, 0.1273, 0.25], ["H", "16b", 0.0072, 0.2233, 0.8889], ["H", "16b", 0.0472, 0.3522, 0.6206], ["H", "16b", 0.0631, 0.4392, 0.3971], ["H", "16b", 0.1117, 0.253, 0.9097], ["O", "16b", 0.0896, 0.3407, 0.6329], ["N", "16b", 0.0247, 0.1492, 0.104], ["Cl", "16b", 0.0402, 0.0535, 0.37]], "relaxed_in": "r²SCAN+rVV10", "before_relaxation": {"source": "a measured one from the Crystallography Open Database", "space_group": "Fdd2", "cell": {"a": 23.069, "b": 25.231, "c": 3.843}, "sites": [["C", "16b", 0.0442, 0.1981, 0], ["C", "16b", 0.0643, 0.1172, 0.2286], ["C", "16b", 0.1021, 0.2122, 0.0081], ["C", "16b", 0.1084, 0.4265, 0.3826], ["C", "16b", 0.1236, 0.1271, 0.2472], ["H", "16b", 0.0174, 0.2224, 0.9149], ["H", "16b", 0.0575, 0.348, 0.6114], ["H", "16b", 0.0692, 0.4354, 0.3904], ["H", "16b", 0.114, 0.2454, 0.9304], ["O", "16b", 0.0918, 0.3394, 0.627], ["N", "16b", 0.0256, 0.151, 0.1097], ["Cl", "16b", 0.0385, 0.0563, 0.3693]]}}, "notes_on_the_results": {"notes": ["DFT reaches this structure both by itself and after a learned potential has taken the relaxation's first steps. No distortion of lower symmetry was looked for, except any that an order of spins or orbitals brings, so the crystal may be unstable against one.", "Its volume ends 6% smaller than in the measured structure from which it began. The calculation leaves out thermal and zero-point expansion.", "The strongest bonds, judged by their lengths, form separate C₅H₄ONCl groups, and the shortest contact between those is H–N at 1.65 Å. Between atoms other than H it is O–N at 2.63 Å.", "The relaxed crystal is itself among the listed phases, and the Materials Project or the COD lists a sample in its space group.", "No moments survive from a start with parallel spins.", "The band gap is indirect, from a point near k = (0, 0.17, 0.25) to the zone-boundary point k = (0.5, 0.5, 0.5). The least direct gap lies at the zone-boundary point k = (0.5, 0.5, 0.5). Here k is in the reciprocal axes of the conventional cell."]}, "run_times": {"relaxation_and_ground_state": ["The learned potential PET-MAD, first guess at the structure, which DFT may not use (48 atoms): 16 s on 4 vCPUs (Intel Xeon).", "r²SCAN+rVV10 single point, 2 runs (48 atoms, 24 k-points, spin-polarised): 13 to 26 s each on 16 vCPUs.", "r²SCAN+rVV10 relaxation, 4 runs (48 atoms): from 10 s (20 k-points, 2 steps) to 29 s (24 k-points, 11 steps) on 16 vCPUs, summing to 81 s.", "r²SCAN+rVV10 relaxation (48 atoms, 12 k-points, 7 steps): 64 s on 4 vCPUs (Intel Xeon 6975P-C).", "r²SCAN+rVV10 single point with band energies (48 atoms, 20 k-points, bands at 32 k-points): 14 s on 16 vCPUs (AMD EPYC).", "r²SCAN+rVV10 single point with band energies (48 atoms, 20 k-points, bands at 19 k-points): 28 s on 4 vCPUs (Intel Xeon 6975P-C).", "Together these used 43 vCPU-minutes."]}}